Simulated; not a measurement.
{"formula": "La4Ag5Sb7", "space_group": "I-42m", "property": "electric field gradients and quadrupole couplings", "method": {"name": "r²SCAN+rVV10", "program": "dft", "known_error": "In our tests on 74 crystals, 83 quadrupole couplings of various elements lay typically 10% from the measured ones, and within 25% four times in five, though small ones can be far off."}, "notes": ["The gradients are for atoms at rest. Vzz is the tensor's principal value of largest size. A coupling is the size of eQVzz/h, for the isotope's tabulated quadrupole moment Q (Stone, IAEA, INDC(NDS)-0833, 2021). A site's number counts its element's sites in the structure's order.", "Spin–orbit coupling is left out, which can move the gradients at and beside Sb. In our tests it moved some heavy elements' by next to nothing, and Bi's in Bi₂Se₃ by over half."], "caution": "Some of these results are doubtful; see the notes after them.", "structure": {"cell": {"a": 6.179, "c": 21.835}, "sites": [["La", "8i", 0.2433, 0.2433, 0.3815], ["Ag", "2a", 0, 0, 0], ["Ag", "4d", 0, 0.5, 0.25], ["Ag", "4e", 0, 0, 0.2515], ["Sb", "2b", 0, 0, 0.5], ["Sb", "4c", 0, 0.5, 0], ["Sb", "8i", 0.245, 0.245, 0.1649]], "relaxed_in": "r²SCAN+rVV10", "starting_structure": "a calculated one from the Alexandria database"}, "values": {"sites": {"La": {"Vzz_1e21_V_per_m2": 4.6, "asymmetry": 0.45, "isotope": "139La", "quadrupole_coupling_size_MHz": 22.9, "highest_NQR_line_MHz": 4.81}, "Ag1": {"Vzz_1e21_V_per_m2": 14.4, "asymmetry": 0.0}, "Ag2": {"Vzz_1e21_V_per_m2": -1.01, "asymmetry": 0.0}, "Ag3": {"Vzz_1e21_V_per_m2": 0.79, "asymmetry": 0.88}, "Sb1": {"Vzz_1e21_V_per_m2": -42.0, "asymmetry": 0.0, "Vzz_axis": "along c", "isotope": "121Sb", "quadrupole_coupling_size_MHz": 551, "highest_NQR_line_MHz": 165}, "Sb2": {"Vzz_1e21_V_per_m2": -37.4, "asymmetry": 0.72, "Vzz_axis": "along c", "isotope": "121Sb", "quadrupole_coupling_size_MHz": 491, "highest_NQR_line_MHz": 136}, "Sb3": {"Vzz_1e21_V_per_m2": 12.6, "asymmetry": 0.14, "Vzz_axis": "at 53° to its shortest bond (to Ag)", "isotope": "121Sb", "quadrupole_coupling_size_MHz": 165, "highest_NQR_line_MHz": 49.3}}}, "ground_state": {"method": "r²SCAN+rVV10", "program": "dft", "energy_above_hull_meV_per_atom": 44, "magnetic_order": "none"}, "notes_on_the_results": {"notes": ["By Löwdin's projections, Sb1's p orbital along the axis of Vzz holds 1.39 electrons, and the two across it 0.99 each on average; Sb2's p orbital along the axis of Vzz holds 1.39 electrons, and the two across it 1.10 each on average; Sb3's p orbital along the axis of Vzz holds 1.30 electrons, and the two across it 1.31 each on average. These counts move charge from anions to cations, so they compare only between sites with like neighbours, and to about 0.03 electron. In our tests such counts followed large changes of a gradient, but not always those of about 10%.", "At La, Ag1, Ag2 and Ag3, a coarser mesh of k-points may change the gradient by up to a quarter, or by 0.04 × 10²¹ V/m² where it is small.", "Where the asymmetry is near 1, Vzz's sign and axis say little."]}, "run_times": {"this_property": ["r²SCAN+rVV10 single point with electric field gradients, 2 runs (16 atoms): 23 s (243 k-points) and 40 s (512 k-points) on 16 vCPUs (AMD EPYC).", "r²SCAN+rVV10 single point (16 atoms, 243 k-points): 31 s on 16 vCPUs (AMD EPYC).", "Together these used 25 vCPU-minutes."]}}